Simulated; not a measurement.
{"formula": "Ba2Fe2As2N", "space_group": "C2/m", "property": "Bader charges", "method": {"name": "r²SCAN, with Bader's analysis of the density", "program": "our DFT code", "known_error": "In our tests on over 100 crystals, our DFT code's and VASP's mean charges of an element differed by 0.01 e in the median, and by about 0.3 e at most, in perchlorates, where our DFT code's match a calculation with all the electrons."}, "notes": ["A Bader charge is not an oxidation state: in a salt it's usually smaller, and in an alloy it also counts how the atoms share the space.", "Our own script averages the atoms' charges, and gives any maximum of the density on a bond between two like atoms of a non-metal or metalloid to those atoms.", "The remaining notes are on the crystal's structure and ground state.", "r²SCAN's large moments can open a gap in a chalcogenide or pnictide of Fe, Co or Ni that is really a metal, as FeSe is, though a real gap may also be over twice as wide.", "r²SCAN can choose the wrong magnetic order, or give one to a crystal that really has none."], "caution": "The crystal's structure or ground state is in some doubt; see the notes after the results.", "values": {"mean_charges_e": {"Ba": 1.33, "Fe": 0.74, "As": -1.31, "N": -1.52}, "mean_basin_volumes_Å3": {"Ba": 26.2, "Fe": 13.3, "As": 30.4, "N": 15.2}}, "structure": {"cell": {"a": 11.738, "b": 4.122, "c": 7.592, "beta": 122.42}, "sites": [["Ba", "4i", 0.4497, 0, 0.6986], ["Fe", "4i", 0.1751, 0, 0.0641], ["As", "4i", 0.1973, 0, 0.7549], ["N", "2a", 0, 0, 0]], "relaxed_in": "r²SCAN", "starting_structure": "a calculated one from the Alexandria database"}, "ground_state": {"method": "r²SCAN", "program": "our DFT code", "energy_above_hull_meV_per_atom": 0, "magnetic_order": "antiferromagnetic"}, "notes_on_the_results": {"notes": ["The remaining notes are on the crystal's structure and ground state.", "In its magnetic order, a distortion shifts atoms by up to 0.03 Å, which is averaged out in the structure that is given."]}, "run_times": {"this_property": ["Our DFT code, r²SCAN single point with Bader charges (28 atoms, 72 k-points, spin-polarised): 81 s on 16 vCPUs (AMD EPYC)."]}}